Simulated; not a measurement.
{"formula": "VMnRu", "space_group": "I4mm", "property": "relaxed structure and formation energy", "method": {"name": "r²SCAN", "program": "dft", "known_error": "On magnetic metals in our tests, it missed measured formation enthalpies by 0.08 eV per atom and volumes by 2% on average. Its competing phases and elements may have used any of our builds. Put on one zero, their energies agreed within 0.13 meV per atom in nine of ten, but about one magnetic run in fifty ended in another state."}, "notes": ["A learned potential took the relaxation's first steps, and DFT finished it. No distortion of lower symmetry was looked for, except any that an order of spins or orbitals brings, so the crystal may be unstable against one.", "The hull is built from a list of measured and predicted phases of these elements, in the same method. Most of those were relaxed by a learned potential and then loosely by DFT, which in a few left the potential's cell as it was.", "In our tests the cohesive energies of 22 transition metals missed by 0.4 eV per atom on average, and a compound carries its elements' errors in proportion.", "The states at the Fermi level are averaged over about 0.1 eV.", "The formation energy is relative to bcc V, antiferromagnetic δ-Mn (lower in r²SCAN than its usual form) and hcp Ru.", "Our list of phases has no other structure of this formula, so none was compared.", "r²SCAN can give a metal moments that are too large, or that the real one lacks, and can choose the wrong order.", "r²SCAN's large moments on Mn made several metals' volumes over 5% too large in our tests."], "values": {"formation_energy_eV_per_atom": -0.255, "energy_above_hull_meV_per_atom": 23, "cohesive_energy_eV_per_atom": 4.99, "band_gap_eV": 0.0, "states_at_fermi_level_per_eV_per_atom": 0.96, "unenhanced_sommerfeld_coefficient_mJ_per_K2_per_mol_of_atoms": 2.26, "density_g_per_cm3": 8.37, "volume_Å3_per_atom": 13.68, "magnetic_order": "antiferromagnetic", "kind_of_order_is_decided_in_this_method": true, "net_moment_μB_per_formula_unit": 0.0, "dimensions_of_bonding": 3, "is_polar": true, "nearest_neighbours_Å": {"V–Ru": 2.52, "V–Mn": 2.63}, "neighbours": {"V": "5 Ru (4 at 2.52 and 1 at 3.16 Å), 5 Mn (4 at 2.63 and 1 at 2.97 Å) and 4 V at 3.02 Å", "Mn": "5 V (4 at 2.63 and 1 at 2.97 Å), 5 Ru (4 at 2.69 and 1 at 2.87 Å) and 4 Mn at 3.02 Å", "Ru": "5 V (4 at 2.52 and 1 at 3.16 Å), 5 Mn (4 at 2.69 and 1 at 2.87 Å) and 4 Ru at 3.02 Å"}, "lowest_mixture_of_other_formulas": [{"formula": "V2MnRu3", "space_group": "P4/mmm", "share_of_atoms": 0.6, "formation_energy_eV_per_atom": -0.332, "structure_is_from": "OQMD"}, {"formula": "VMn", "space_group": "Pm-3m", "share_of_atoms": 0.267, "formation_energy_eV_per_atom": -0.224, "structure_is_from": "the Materials Project"}, {"formula": "Mn3Ru", "space_group": "P4/mmm", "share_of_atoms": 0.133, "formation_energy_eV_per_atom": -0.151, "structure_is_from": "our own calculations"}], "energy_above_that_mixture_meV_per_atom": 23}, "structure": {"cell": {"a": 3.018, "c": 9.012}, "sites": [["V", "2a", 0, 0, 0], ["Mn", "2a", 0, 0, 0.3299], ["Ru", "2a", 0, 0, 0.6488]], "relaxed_in": "r²SCAN", "before_relaxation": {"source": "a calculated one from the Alexandria database", "space_group": "I4mm", "cell": {"a": 2.979, "c": 9.065}, "sites": [["V", "2a", 0, 0, 0], ["Mn", "2a", 0, 0, 0.3407], ["Ru", "2a", 0, 0, 0.6592]]}}, "run_times": {"relaxation_and_ground_state": ["The learned potential PET-OMat, first guess at the structure, which DFT may not use (3 atoms): 8 s on 4 vCPUs (Intel Xeon).", "r²SCAN single point (3 atoms, 243 k-points, spin-polarised): 16 s on 4 vCPUs (Intel Xeon).", "r²SCAN relaxation (3 atoms, 972 k-points, spin-polarised, 6 steps): 42 s on 4 vCPUs (Intel Xeon).", "r²SCAN relaxation, 3 runs (spin-polarised): from 7 s (6 atoms, 486 k-points, 5 steps) to 23 s (3 atoms, 6,561 k-points, 5 steps) on 16 vCPUs, summing to 43 s.", "r²SCAN single point, 8 runs (spin-polarised): from 10 s (3 atoms, 800 k-points, light settings) to 41 s (6 atoms, 1,024 k-points) on 4 vCPUs (Intel Xeon), summing to 2.7 min.", "r²SCAN single point, 2 runs (12 atoms, 288 k-points, spin-polarised, light settings): 11 to 34 s each on 16 vCPUs (Intel Xeon).", "r²SCAN single point with band energies (6 atoms, 1,024 k-points, bands at 247 k-points, spin-polarised): 28 s on 16 vCPUs (Intel Xeon).", "Together these used 46 vCPU-minutes."]}}